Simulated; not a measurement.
{"formula": "C11H11NO6", "space_group": "P-1", "property": "orbital make-up of the electronic states", "method": {"name": "r²SCAN+rVV10, with Löwdin's projections of the states", "program": "our DFT code", "known_error": "In our tests on 61 crystals, our DFT code and VASP agreed within 0.05 eV on a centre and 1 point on a share nine times in ten, but another choice of orbitals often changes a share by 10 to 60% of itself, and typically moves a centre by 0.1 eV, or by 0.3 for an early metal's d and 0.7 for a metal's p."}, "notes": ["Our DFT code projects the states on free atoms' orbitals, made orthogonal by Löwdin's method, and our own script averages over energy, so counts and shares are approximate.", "A shell's centre is the mean energy of the middle 80% of its filled states, over all its element's atoms, and its marks are the means around their 10% and 90% points. Its count includes its share of the bonds, so a formally empty shell has one too.", "Energies are from the valence-band top, and states are counted down to −12 eV. A shell may have gaps between its marks, so its centre is a mean and needn't be a level. Weight in a distant band can pull a mark far out, and the centre too.", "The shares of the highest filled and the lowest empty state are means over any states that are degenerate with them. Those within 0.3 eV can differ, since a flatter band nearby can outweigh that state.", "The rest of the states lies in shells that aren't named, such as most elements' outer s, or in no orbital, as between the atoms.", "The remaining notes are on the crystal's structure and ground state.", "In a crystal of molecules, the gap in r²SCAN+rVV10 was typically 35 to 45% narrower than by G₀W₀ in our tests."], "caution": "Some of these results are doubtful; see the notes after them.", "structure": {"cell": {"a": 7.167, "b": 8.234, "c": 9.398, "alpha": 103.21, "beta": 90.81, "gamma": 100.33}, "sites": [["C", "2i", -0.0059, 0.4868, 0.1967], ["C", "2i", 0.1983, 0.9577, 0.8736], ["C", "2i", 0.1927, 0.8527, 0.3162], ["C", "2i", 0.2183, 0.0135, 0.4068], ["C", "2i", 0.194, 0.5387, 0.2735], ["C", "2i", 0.2227, 0.7153, 0.3716], ["C", "2i", 0.2685, 0.0374, 0.5545], ["C", "2i", 0.2766, 0.7434, 0.5198], ["C", "2i", 0.2983, 0.9032, 0.6156], ["C", "2i", 0.3331, 0.5263, 0.1532], ["C", "2i", 0.3555, 0.9227, 0.7736], ["H", "2i", 0.1133, 0.5179, 0.7227], ["H", "2i", -0.0313, 0.5779, 0.1346], ["H", "2i", -0.0215, 0.3625, 0.1214], ["H", "2i", 0.1444, 0.0497, 0.0694], ["H", "2i", 0.1504, 0.8339, 0.2019], ["H", "2i", 0.1952, 0.1206, 0.3653], ["H", "2i", 0.216, 0.4488, 0.3384], ["H", "2i", 0.3048, 0.6377, 0.5624], ["H", "2i", 0.3961, 0.8052, 0.7881], ["H", "2i", 0.4783, 0.0237, 0.8122], ["H", "2i", 0.4865, 0.6029, 0.94], ["O", "2i", 0.0294, 0.9171, 0.8314], ["O", "2i", 0.2575, 0.0288, 0.0097], ["O", "2i", 0.2836, 0.2335, 0.7761], ["O", "2i", 0.3097, 0.3269, 0.5788], ["O", "2i", 0.3458, 0.6196, 0.0671], ["O", "2i", 0.4283, 0.4035, 0.1459], ["N", "2i", 0.2886, 0.2105, 0.6424]], "relaxed_in": "r²SCAN+rVV10", "starting_structure": "a measured one from the Crystallography Open Database"}, "values": {"filled_shells": {"C 2p": {"electrons_per_atom": 2.7, "centre_eV": -4.35, "lower_mark_eV": -8.9, "upper_mark_eV": -0.7}, "H 1s": {"electrons_per_atom": 0.6, "centre_eV": -5.02, "lower_mark_eV": -10.0, "upper_mark_eV": -2.2}, "O 2p": {"electrons_per_atom": 4.6, "centre_eV": -3.41, "lower_mark_eV": -8.1, "upper_mark_eV": -0.7}, "N 2p": {"electrons_per_atom": 2.0, "centre_eV": -7.36, "lower_mark_eV": -9.0, "upper_mark_eV": -5.8}}, "shares_within_0.3_eV_of_the_valence_band_top_percent": {"C 2p": 72, "O 2p": 24, "H 1s": 2, "the rest": 2}, "shares_within_0.3_eV_of_the_conduction_band_bottom_percent": {"O 2p": 42, "C 2p": 28, "N 2p": 26, "H 1s": 1, "the rest": 3}, "shares_of_the_highest_filled_state_percent": {"C 2p": 70, "O 2p": 27, "H 1s": 1, "the rest": 2}, "shares_of_the_lowest_empty_state_percent": {"O 2p": 42, "C 2p": 29, "N 2p": 25, "H 1s": 1, "the rest": 3}}, "ground_state": {"method": "r²SCAN+rVV10", "program": "our DFT code", "energy_above_hull_meV_per_atom": 287, "magnetic_order": "none"}, "notes_on_the_results": {"notes": ["What a shell has below the lowest energy that is counted, as in the 2s bands of N, O and F, is left out, so its count can be short. That limit may run through a band here, so the marks and centres of H 1s may depend on it.", "The remaining notes are on the crystal's structure and ground state.", "The crystal's relaxation moved far from the starting structure.", "Its volume ends 10% smaller than in the measured structure from which it began. The calculation leaves out thermal and zero-point expansion."]}, "run_times": {"this_property": ["Our DFT code, r²SCAN+rVV10 single point with density of states (58 atoms, 48 k-points, 336-point k-mesh for the density of states): 75 s on 16 vCPUs (AMD EPYC)."]}}